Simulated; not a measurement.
{"series": "The hops that limit the travel of guests between the sites in fcc Al", "what_changes": "the guest", "about": "These values are gathered from the members' own records, and the series may have further members that aren't given here. A pair of members is compared in the methods that have both. The methods disagree on it if two put it in opposite orders, each by more than any stated margin, and it's otherwise too close to tell if one is within that margin. Signs are counted likewise. A percentage is null where the mean size is within the margin. Agreement between methods doesn't show that they're right.", "quantities": [{"quantity": "the migration volume, in Å³", "methods_and_checks": ["Plane-wave PAW DFT, from supercells' stresses, with each method on its own lattice. This kind missed its check against measurements. The main methods missed five measured migration volumes, all small and four of them in metals, by 93% of their mean size on average, and one in its sign. PBEsol came within 15% on average of ten activation volumes of diffusion in Cu, Ag, Au and Al, but those are mostly the vacancy's formation. Five interstitials' anisotropies at rest in bcc metals came within 4% on average, though four were measured only as one range. No compound or saddle's anisotropy was checked. The k-mesh suits the barrier and the migration volume, in which its error mostly cancels, but is coarse for each state's own relaxation volume and dipole. "], "members": [{"member": "an interstitial B", "PBEsol": 4.5, "r²SCAN": 4.4, "RPBE": 4.8}, {"member": "an interstitial F", "PBEsol": 3.7, "r²SCAN": 4.3, "RPBE": 4.1}, {"member": "an interstitial H", "PBEsol": 0.4, "r²SCAN": 0.4, "RPBE": 0.3}, {"member": "an interstitial He", "PBEsol": 2.5, "r²SCAN": 2.1, "RPBE": 2.2}, {"member": "an interstitial N", "PBEsol": -0.6, "r²SCAN": -1.1, "RPBE": -0.2}, {"member": "an interstitial O", "PBEsol": 2.1, "r²SCAN": 2.0, "RPBE": 2.6}], "agreement": {"margin": 0.7, "all methods": {"on_each_member's_sign": {"agree": 4, "disagree": 0, "too_close_to_tell": 2}, "on_each_pair's_order": {"agree": 12, "disagree": 0, "too_close_to_tell": 3}}, "r²SCAN against PBEsol": {"on_each_member's_sign": {"agree": 4, "disagree": 0, "too_close_to_tell": 2}, "on_each_pair's_order": {"agree": 13, "disagree": 0, "too_close_to_tell": 2}, "mean_difference": -0.0833, "mean_absolute_difference_as_percent_of_the_mean_size": 12.3, "mean_absolute_difference_in_changes_between_members_as_percent_of_their_mean_size": 18.7}, "RPBE against PBEsol": {"on_each_member's_sign": {"agree": 4, "disagree": 0, "too_close_to_tell": 2}, "on_each_pair's_order": {"agree": 12, "disagree": 0, "too_close_to_tell": 3}, "mean_difference": 0.2, "mean_absolute_difference_as_percent_of_the_mean_size": 14.5, "mean_absolute_difference_in_changes_between_members_as_percent_of_their_mean_size": 15.6}}}]}